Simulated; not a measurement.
{"formula": "NiCuBi2", "space_group": "P-3m1", "property": "optical response and colour of a metal", "method": {"name": "r²SCAN", "program": "dft", "known_error": "In our tests on 21 metals, its reflectance near 633 nm missed the measured one by 4 percentage points in the median, but by 19 to 28 in copper, TiN and AuAl₂, and in an earlier test by 38 in VN."}, "notes": ["The spectrum is that of independent particles, without local fields or spin–orbit coupling. The free electrons' damping isn't calculated, but taken as 0.1 eV. The transitions between bands are smeared by 0.1 eV, and their lifetimes, which would smooth peaks and dips, are left out.", "A reflectance is a flat surface's at normal incidence, and the colour is that of its mirror reflection in daylight. They and ε are means over polarisations. The film is free-standing and has that mean ε, and the sunlight is AM1.5G. The sphere is far smaller than the wavelength, and a value for a range is a mean over photon energy.", "r²SCAN puts the filled d bands of Cu too high, so any transitions from them begin too low, in a true metal by some tenths of an eV.", "The lowest plasmon is taken as the first energy at which ε₁ rises through zero with an ε₂ under 2, or under 5 if that zero is sharp. The strongest peak of energy loss can lie far higher. Over 8 eV ε₁ often grazes zero, so the plasmon can be many eV wide, and another zero could have counted. Its energy hasn't been tested against measurement."], "structure": {"cell": {"a": 4.241, "c": 5.211}, "sites": [["Ni", "1a", 0, 0, 0], ["Cu", "1b", 0, 0, 0.5], ["Bi", "2d", "1/3", "2/3", 0.23]], "relaxed_in": "r²SCAN", "starting_structure": "a calculated one from the Alexandria database"}, "values": {"unscreened_plasma_energy_of_free_electrons_eV": 6.16, "least_unscreened_plasma_energy_over_polarisations_eV": 4.92, "polarisation_of_plasmon_and_onset": "across c", "lowest_plasmon_eV": 14.73, "interband_onset_eV": null, "reflectance_percent": {"450 nm": 63, "550 nm": 66, "633 nm": 70, "650 nm": 70}, "permittivity_at_633_nm": {"ε1": -15, "ε2": 22}, "interband_ε2": {"0.5 eV": 49, "0.75 eV": 62, "1 eV": 68, "1.25 eV": 46, "1.5 eV": 33, "2 eV": 21, "3 eV": 13, "5 eV": 6.2}, "plasmonic_quality_−ε1/ε2_at_633_nm": 0.69, "colour_CIELAB": {"L*": 85, "a*": 2, "b*": 3, "C*": 4}, "sunlight_absorbed_by_an_opaque_piece_percent": 29, "daylight_through_a_10_nm_film_percent": 21, "width_of_hyperbolic_range_eV": 0.0, "absorption_of_a_small_sphere_in_water_um2_per_um3": {"400 to 700 nm": 13, "700 to 1350 nm": 3.0}, "mean_interband_ε2_from_800_to_2500_nm": 53}, "ground_state": {"method": "r²SCAN", "program": "dft", "energy_above_hull_meV_per_atom": 59, "magnetic_order": "none"}, "notes_on_the_results": {"notes": ["The free electrons' plasma energy is 6.16 eV (6.7 across c and 4.9 along c). The plasmon is given for light polarised across c, where the crystal conducts best. With the transitions between bands, the lowest plasmon lies at 14.73 eV, where that polarisation's ε₁ rises through zero and ε₂, with the free electrons' part, is 0.68.", "Up to 8 eV, the mean ε₂ of the transitions between bands has a local peak of 70 at 0.9 eV. For light polarised across c, the ε₂ of the transitions between bands is already over 1 at 0.3 eV, the lowest energy that is looked at, so no onset is given. A clear window, in which it stays under 1 just above the plasmon, is looked for only where the plasmon lies under 5 eV.", "At 633 nm, by axis, ε is −19 + 22i across c and −6.5 + 21i along c. Depending on the polarisation, it reflects 74% across c and 61% along c, a contrast of 13 points.", "The absorption of a small sphere of it in water has no strong, clear peak between 0.5 and 5 eV, but rises to 87 μm² per μm³ by 5 eV. The sphere's plasmon needs ε₁ near −3.5 and a small ε₂.", "From 0.67 eV to 0.90 eV, ε₁ is negative for one polarisation and positive for another. But to count as hyperbolic it has to be larger in size than ε₂ in both, and no such range is 0.05 eV wide. Within that stretch it comes nearest at 0.77 eV, where ε is −32 + 74i across c and 8.1 + 67i along c."]}, "run_times": {"this_property": ["r²SCAN single point with independent-particle optics (4 atoms, 900 k-points, 63 bands, k·p interpolation between the k-points): 83 s on 4 vCPUs (Intel Xeon)."]}}